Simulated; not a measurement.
{"formula": "RbSO2F", "space_group": "P2_1/m", "property": "Bader charges", "method": {"name": "r²SCAN, with Bader's analysis of the density", "program": "our DFT code", "known_error": "In our tests on over 100 crystals, our DFT code's and VASP's mean charges of an element differed by 0.01 e in the median, and by about 0.3 e at most, in perchlorates, where our DFT code's match a calculation with all the electrons."}, "notes": ["A Bader charge is not an oxidation state: in a salt it's usually smaller, and in an alloy it also counts how the atoms share the space.", "Our own script averages the atoms' charges, and gives any maximum of the density on a bond between two like atoms of a non-metal or metalloid to those atoms.", "The remaining notes are on the crystal's structure and ground state.", "The gap in r²SCAN is typically 20 to 30% too narrow, by our tests."], "structure": {"cell": {"a": 4.78, "b": 5.918, "c": 7.058, "beta": 106.19}, "sites": [["Rb", "2e", 0.1623, 0.25, 0.2852], ["S", "2e", 0.3966, 0.25, 0.8243], ["O", "4f", 0.3308, 0.0447, 0.7026], ["F", "2e", 0.7831, 0.25, 0.8737]], "relaxed_in": "r²SCAN", "starting_structure": "a calculated one from the Materials Project"}, "values": {"mean_charges_e": {"Rb": 0.91, "S": 2.53, "O": -1.38, "F": -0.68}, "mean_basin_volumes_Å3": {"Rb": 26.4, "S": 13.1, "O": 18.5, "F": 16.6}}, "ground_state": {"method": "r²SCAN", "program": "our DFT code", "energy_above_hull_meV_per_atom": 53, "magnetic_order": "none"}, "notes_on_the_results": {"notes": ["The basins leave out 3% of the cell, where the density is under 0.001 electrons per bohr³."]}, "run_times": {"this_property": ["Our DFT code, r²SCAN single point with Bader charges (10 atoms, 200 k-points): 16 s on 4 vCPUs (AMD EPYC)."]}}